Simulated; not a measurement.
{"formula": "YMg2Rh4Sn", "space_group": "R-3m", "property": "optical response and colour of a metal", "method": {"name": "r²SCAN", "program": "dft", "known_error": "In our tests on 21 metals, its reflectance near 633 nm missed the measured one by 4 percentage points in the median, but by 19 to 28 in copper, TiN and AuAl₂, and in an earlier test by 38 in VN."}, "notes": ["The spectrum is that of independent particles, without local fields or spin–orbit coupling. The free electrons' damping isn't calculated, but taken as 0.1 eV. The transitions between bands are smeared by 0.1 eV, and their lifetimes, which would smooth peaks and dips, are left out.", "A reflectance is a flat surface's at normal incidence, and the colour is that of its mirror reflection in daylight. They and ε are means over polarisations. The film is free-standing and has that mean ε, and the sunlight is AM1.5G. The sphere is far smaller than the wavelength, and a value for a range is a mean over photon energy.", "The lowest plasmon is taken as the first energy at which ε₁ rises through zero with an ε₂ under 2, or under 5 if that zero is sharp. The strongest peak of energy loss can lie far higher. Over 8 eV ε₁ often grazes zero, so the plasmon can be many eV wide, and another zero could have counted. Its energy hasn't been tested against measurement."], "structure": {"cell": {"a": 4.528, "c": 22.211}, "sites": [["Y", "3a", 0, 0, 0], ["Mg", "6c", 0, 0, 0.2491], ["Rh", "6c", 0, 0, 0.1286], ["Rh", "6c", 0, 0, 0.38], ["Sn", "3b", 0, 0, 0.5]], "relaxed_in": "r²SCAN", "starting_structure": "a calculated one from the Alexandria database"}, "values": {"unscreened_plasma_energy_of_free_electrons_eV": 3.71, "least_unscreened_plasma_energy_over_polarisations_eV": 3.57, "polarisation_of_plasmon_and_onset": "none, as they are those of the mean ε", "lowest_plasmon_eV": 14.61, "interband_onset_eV": null, "reflectance_percent": {"450 nm": 49, "550 nm": 53, "633 nm": 51, "650 nm": 53}, "permittivity_at_633_nm": {"ε1": -0.67, "ε2": 16}, "interband_ε2": {"0.5 eV": 35, "0.75 eV": 44, "1 eV": 44, "1.25 eV": 30, "1.5 eV": 23, "2 eV": 16, "3 eV": 9.5, "5 eV": 8.0}, "plasmonic_quality_−ε1/ε2_at_633_nm": 0.04, "colour_CIELAB": {"L*": 77, "a*": -3, "b*": 4, "C*": 5}, "sunlight_absorbed_by_an_opaque_piece_percent": 43, "daylight_through_a_10_nm_film_percent": 27, "width_of_hyperbolic_range_eV": 0.0, "absorption_of_a_small_sphere_in_water_um2_per_um3": {"400 to 700 nm": 20, "700 to 1350 nm": 5.4}, "mean_interband_ε2_from_800_to_2500_nm": 36}, "ground_state": {"method": "r²SCAN", "program": "dft", "energy_above_hull_meV_per_atom": 14, "magnetic_order": "none"}, "notes_on_the_results": {"notes": ["The free electrons' plasma energy is 3.71 eV (3.8 across c and 3.6 along c). The mean ε₁ first rises through zero at 0.59 eV, but with an ε₂ of 41 that is too damped to count as a plasmon. The lowest zero that is sharp, or has little loss, is the plasmon at 14.61 eV.", "Up to 8 eV, the mean ε₂ of the transitions between bands has a local peak of 47 at 0.9 eV. It is already over 1 at 0.3 eV, the lowest energy that is looked at, so no onset is given. A clear window, in which it stays under 1 just above the plasmon, is looked for only where the plasmon lies under 5 eV.", "At 633 nm, depending on the polarisation, it reflects 50% across c and 53% along c, a contrast of 3 points.", "The absorption of a small sphere of it in water has no strong, clear peak between 0.5 and 5 eV, but rises to 54 μm² per μm³ by 5 eV. The sphere's plasmon needs ε₁ near −3.5 and a small ε₂.", "From 6.89 eV to 7.44 eV, ε₁ is negative for one polarisation and positive for another, and that is the widest of several such stretches. But to count as hyperbolic it has to be larger in size than ε₂ in both, and no such range is 0.05 eV wide. Within that stretch it comes nearest at 7.24 eV, where ε is 0.33 + 5.1i across c and −1.1 + 4.4i along c."]}, "run_times": {"this_property": ["r²SCAN single point with independent-particle optics (8 atoms, 500 k-points, 122 bands, k·p interpolation between the k-points): 81 s on 4 vCPUs (AMD EPYC)."]}}